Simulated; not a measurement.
{"material": "amorphous SiO₂/largely crystalline HfO₂ with an oxide layer of 75% Nd and 25% Mo", "family": "dipole layers between amorphous silica and largely crystalline hafnia", "design": {"dopant": "Nd", "codopant": "Mo", "share": 25}, "added_cations_1e14_per_cm2": {"Mo": 1.81, "Nd": 5.44}, "method": "Learned potentials made this structure. NEP89 quenched the two films, and PET-MAD relaxed them, and then, with every mass set to 25 u, melted the middle of the stack at 5000 K, held it at 3200 K for 4.5 ps, cooled it to 1400 K in 9 ps and then to 100 K, and relaxed it. r²SCAN in our DFT code at 500 eV (PAW, Γ point, dipole correction) then relaxed it for up to 12 steps, towards 0.12 eV/Å. Atoms tagged 0 stayed where the potentials put them, and those tagged 2 moved as one body. The undoped stacks' and crystalline oxides' values were calculated beforehand in our DFT code, with the same PAW files. A threshold shift is the vacuum step of a blank, which is the same stack with a layer of HfO₂, less this stack's. The learned potential is poor for open 4f shells, so it melted La in place of Nd, and only the DFT relaxation tells the two apart. There Nd is trivalent, with its 4f electrons held in the core, so their levels are left out of the gap.", "check_against_measurements": "This method missed its check: for six elements, differences between mean shifts were 0.32 V off, where 0.25 was allowed and predicting no change gives 0.44. That supports a large change's direction, and not its size. The other quantities are unchecked. No measured shift was compared for Mo. No measured shift was compared for Nd.", "limits": "There is no silicon channel, gate metal or fixed charge, and the layer was put at the interface by hand. The potentials have no explicit long-range electrostatics. PET-MAD's energies favour large dipoles more than r²SCAN's do, so it probably exaggerates differences between layers. The slab's free faces can set its gap. The melt's height is fixed by an assumed volume for each oxide, which the added thickness mostly repeats.", "note": "This is one small glass. Its step scatters from glass to glass by 0.6 to 1.2 V, depending on the layer, so only the mean of many is a prediction. A state's shares are as our DFT code divides it among the atoms, and another division would give other shares.", "caution": "Some of these results are doubtful; see the notes after them.", "zero_of_the_shifts": "The blank only adds HfO₂ to HfO₂, which should shift nothing, yet its vacuum step lies 0.26 ± 0.05 V from that of the stack with no layer, for an unknown cause. So the zero of these shifts is unsure by about that much, and those from the blank were mostly more negative than the measured ones.", "threshold_shift_of_all_cells_V": {"mean": -0.444, "standard_error": 0.076, "cells": 126, "mean_from_the_stack_with_no_layer": -0.181}, "r2SCAN": {"vacuum_step_hafnia_less_silica_eV": -2.09, "slab_gap_eV": 2.821, "highest_filled_state_shares": {"O": 0.95, "Si": 0.02, "Hf": 0.01, "Nd": 0.02, "Mo": 0.0}, "lowest_empty_state_shares": {"O": 0.42, "Si": 0.01, "Hf": 0.0, "Nd": 0.03, "Mo": 0.54}, "threshold_shift_V": 0.41, "largest_force_left_eV_per_angstrom": 1.674, "dopants": {"Mo": {"effective_coordination_number": 3.93, "oxygen_bond_angstrom": 1.758, "share_of_its_oxygens_on_Si": 0.12, "share_of_its_oxygens_on_Hf": 0.25}, "Nd": {"effective_coordination_number": 5.43, "oxygen_bond_angstrom": 2.376, "share_of_its_oxygens_on_Si": 0.42, "share_of_its_oxygens_on_Hf": 0.46}}, "Si_O_Si_bridges": 42, "oxygens_on_one_Si": 12, "O_O_bonds": 0}, "structure_from_the_learned_potentials": {"cell_angstrom": [10.5, 10.5, 30.0], "elements": "O O Si O O Si O Si Si O O O Si O O O O O O O O O O Si O O O O O Si Si O Si Si O O O O Si O O O O Si Si O Si Si Si O O Si Si O Si O O O Si O O O Si O Si O O Si O O O Si O O Hf O O O Hf O Hf O O O O O O Hf O O Hf O O O O O Hf O Hf O Hf O Hf O Hf Hf O Hf Hf Hf O Hf O O Hf O O Hf O Hf O Hf O O O O O O O O Hf Hf O Hf O O O O Hf O Hf O O O O Nd O O Nd O Nd O O Mo O Nd O Nd O O O Mo O O O O Nd", "tags": "10111001000001111011110001100110010111100010001010000010110100100001101012122121121112211211112112221122221222212121212211221221111211122221121211111111111111111111111", "positions_angstrom": [[7.392, 8.138, 11.865], [4.267, 9.809, 8.963], [0.23, 9.942, 11.486], [9.651, 0.226, 17.172], [10.349, 0.837, 12.227], [1.011, 0.326, 6.916], [6.202, 9.382, 7.043], [4.692, 1.598, 11.204], [4.406, 6.244, 7.385], [1.91, 1.123, 5.814], [3.037, 5.492, 7.775], [6.726, 3.792, 5.355], [10.164, 8.204, 6.803], [1.235, 6.551, 10.011], [8.935, 8.519, 14.078], [0.537, 8.794, 12.612], [8.281, 2.524, 11.912], [7.624, 4.59, 7.773], [1.628, 9.98, 10.613], [4.806, 0.409, 12.364], [2.765, 7.899, 20.021], [3.439, 1.237, 10.238], [8.337, 10.475, 8.033], [10.288, 6.881, 9.345], [7.386, 8.302, 9.082], [1.863, 3.968, 9.495], [9.347, 9.538, 10.671], [5.408, 3.419, 7.637], [9.9, 5.67, 8.339], [0.093, 8.51, 14.145], [7.75, 7.575, 13.361], [10.489, 1.35, 7.621], [3.357, 1.663, 6.341], [1.543, 5.064, 10.646], [8.288, 2.269, 6.702], [0.234, 4.636, 11.447], [2.834, 5.166, 11.632], [2.185, 3.449, 13.514], [8.258, 8.316, 10.5], [9.252, 4.658, 5.851], [2.946, 2.609, 7.622], [0.332, 9.541, 6.19], [0.644, 7.101, 14.715], [2.288, 4.052, 7.95], [7.985, 3.82, 6.383], [8.599, 2.178, 9.337], [7.494, 2.515, 10.499], [4.647, 9.438, 7.422], [2.789, 10.425, 9.505], [0.233, 6.815, 6.168], [1.908, 10.267, 8.14], [6.268, 4.406, 8.626], [8.918, 1.454, 7.94], [4.84, 5.424, 6.019], [0.523, 9.858, 16.739], [10.433, 8.205, 8.417], [4.382, 4.955, 13.716], [6.718, 3.912, 10.093], [7.622, 9.087, 7.697], [9.162, 6.977, 10.479], [4.16, 0.255, 6.569], [5.475, 5.844, 8.593], [9.166, 1.68, 13.04], [4.175, 7.852, 7.175], [10.364, 5.351, 6.806], [8.543, 8.26, 6.644], [1.026, 4.237, 6.949], [3.446, 4.1, 12.739], [8.294, 6.086, 13.631], [4.233, 2.712, 5.425], [6.184, 1.518, 10.547], [5.255, 3.833, 6.04], [6.288, 1.424, 16.776], [6.592, 0.786, 24.585], [6.564, 2.544, 20.538], [6.595, 4.285, 24.594], [1.34, 0.784, 24.585], [5.356, 4.253, 21.004], [2.636, 9.526, 24.216], [7.893, 4.115, 20.461], [6.645, 5.869, 20.536], [9.362, 2.534, 22.826], [5.486, 0.754, 21.018], [9.652, 5.344, 17.042], [0.264, 9.579, 19.161], [9.033, 7.786, 24.637], [6.64, 6.032, 22.633], [3.953, 4.208, 19.188], [2.697, 5.756, 18.514], [6.636, 9.536, 22.628], [1.594, 6.124, 20.465], [2.547, 0.687, 20.214], [0.309, 7.738, 21.041], [5.226, 5.88, 19.123], [6.641, 2.542, 22.631], [0.277, 6.261, 18.921], [9.355, 4.591, 19.026], [1.388, 6.03, 22.633], [2.638, 2.53, 24.219], [6.592, 7.787, 24.586], [6.407, 9.568, 20.365], [5.26, 2.606, 19.014], [7.888, 9.532, 24.211], [4.108, 9.528, 22.826], [10.474, 0.784, 23.111], [7.889, 2.532, 24.215], [5.073, 10.066, 15.277], [7.889, 6.033, 24.218], [2.637, 6.028, 24.22], [10.474, 7.783, 23.112], [3.782, 7.78, 24.643], [1.191, 6.315, 16.914], [3.786, 4.278, 24.645], [0.08, 0.923, 20.97], [5.222, 7.78, 23.115], [8.198, 8.177, 17.151], [4.111, 6.03, 22.832], [9.495, 0.714, 19.222], [1.34, 7.78, 24.588], [10.477, 4.283, 23.116], [2.671, 4.303, 20.739], [1.602, 9.441, 20.59], [9.033, 0.78, 24.636], [9.36, 9.534, 22.82], [8.292, 9.3, 19.775], [3.781, 0.775, 24.638], [1.391, 2.54, 22.632], [5.833, 7.748, 20.989], [0.162, 4.415, 20.786], [10.233, 2.634, 18.95], [4.188, 7.407, 18.223], [5.228, 4.282, 23.119], [7.474, 4.002, 17.9], [1.395, 2.608, 20.366], [1.84, 0.234, 17.066], [4.113, 2.532, 22.832], [1.387, 9.531, 22.629], [9.036, 4.281, 24.639], [5.222, 0.78, 23.113], [8.219, 6.402, 19.387], [9.405, 7.972, 18.719], [1.344, 4.282, 24.593], [0.343, 8.267, 17.148], [9.361, 6.033, 22.829], [6.751, 3.847, 15.349], [10.432, 4.998, 13.539], [1.543, 4.752, 15.811], [2.886, 7.523, 16.686], [7.627, 6.166, 16.169], [7.634, 1.195, 19.574], [1.382, 2.532, 15.455], [8.188, 0.749, 13.911], [0.424, 9.799, 15.087], [4.012, 10.303, 13.901], [6.519, 7.847, 14.369], [4.24, 6.857, 14.78], [9.944, 2.71, 14.056], [7.582, 10.029, 15.66], [5.104, 9.248, 18.791], [2.834, 0.954, 14.4], [4.545, 3.838, 16.978], [6.216, 3.2, 16.857], [5.448, 6.896, 16.756], [3.27, 8.77, 13.576], [4.36, 2.978, 11.944], [2.519, 2.797, 18.664], [3.824, 0.801, 18.262]]}, "structure_after_r2SCAN": {"cell_angstrom": [10.5, 10.5, 30.0], "elements": "O O Si O O Si O Si Si O O O Si O O O O O O O O O O Si O O O O O Si Si O Si Si O O O O Si O O O O Si Si O Si Si Si O O Si Si O Si O O O Si O O O Si O Si O O Si O O O Si O O Hf O O O Hf O Hf O O O O O O Hf O O Hf O O O O O Hf O Hf O Hf O Hf O Hf Hf O Hf Hf Hf O Hf O O Hf O O Hf O Hf O Hf O O O O O O O O Hf Hf O Hf O O O O Hf O Hf O O O O Nd O O Nd O Nd O O Mo O Nd O Nd O O O Mo O O O O Nd", "tags": "10111001000001111011110001100110010111100010001010000010110100100001101012122121121112211211112112221122221222212121212211221221111211122221121211111111111111111111111", "positions_angstrom": [[7.244, 8.003, 11.709], [4.267, 9.809, 8.963], [0.169, 9.883, 11.382], [9.124, -0.092, 16.765], [10.328, 0.744, 12.187], [1.011, 0.326, 6.916], [6.202, 9.382, 7.043], [4.653, 1.664, 11.257], [4.406, 6.244, 7.385], [1.91, 1.123, 5.814], [3.037, 5.492, 7.775], [6.726, 3.792, 5.355], [10.164, 8.204, 6.803], [1.228, 6.531, 10.006], [8.726, 8.203, 13.857], [0.361, 8.605, 12.368], [8.299, 2.508, 11.906], [7.624, 4.59, 7.773], [1.599, 9.949, 10.571], [4.68, 0.564, 12.538], [2.239, 7.619, 19.618], [3.431, 1.209, 10.29], [8.337, 10.475, 8.033], [10.288, 6.881, 9.345], [7.386, 8.302, 9.082], [1.895, 3.969, 9.504], [9.246, 9.575, 10.595], [5.408, 3.419, 7.637], [9.9, 5.67, 8.339], [-0.121, 8.252, 13.863], [7.554, 7.273, 13.126], [10.489, 1.35, 7.621], [3.357, 1.663, 6.341], [1.454, 5.033, 10.651], [8.288, 2.269, 6.702], [0.098, 4.584, 11.338], [2.657, 5.149, 11.744], [2.04, 3.195, 13.454], [8.23, 8.302, 10.464], [9.252, 4.658, 5.851], [2.946, 2.609, 7.622], [0.332, 9.541, 6.19], [0.475, 6.822, 14.348], [2.288, 4.052, 7.95], [7.985, 3.82, 6.383], [8.599, 2.178, 9.337], [7.488, 2.51, 10.503], [4.647, 9.438, 7.422], [2.785, 10.418, 9.508], [0.233, 6.815, 6.168], [1.908, 10.267, 8.14], [6.268, 4.406, 8.626], [8.918, 1.454, 7.94], [4.84, 5.424, 6.019], [0.052, 9.582, 16.442], [10.433, 8.205, 8.417], [4.074, 4.957, 13.858], [6.719, 3.907, 10.092], [7.622, 9.087, 7.697], [9.167, 6.99, 10.473], [4.16, 0.255, 6.569], [5.475, 5.844, 8.593], [9.058, 1.468, 12.982], [4.175, 7.852, 7.175], [10.364, 5.351, 6.806], [8.543, 8.26, 6.644], [1.026, 4.237, 6.949], [3.266, 4.035, 12.81], [8.061, 5.771, 13.397], [4.233, 2.712, 5.425], [6.152, 1.533, 10.627], [5.255, 3.833, 6.04], [5.843, 1.067, 16.323], [6.042, 0.48, 24.123], [6.003, 2.231, 20.08], [6.046, 3.979, 24.133], [0.791, 0.477, 24.124], [4.799, 3.939, 20.548], [2.087, 9.22, 23.755], [7.33, 3.774, 19.974], [6.115, 5.546, 20.094], [8.813, 2.227, 22.364], [4.926, 0.449, 20.574], [8.991, 5.176, 16.678], [-0.284, 9.244, 18.701], [8.484, 7.479, 24.176], [6.091, 5.726, 22.171], [3.442, 3.912, 18.681], [2.237, 5.525, 18.08], [6.087, 9.229, 22.166], [1.077, 5.832, 20.032], [2.013, 0.425, 19.746], [-0.21, 7.44, 20.6], [4.754, 5.549, 18.648], [6.092, 2.236, 22.169], [-0.2, 5.962, 18.48], [8.807, 4.298, 18.555], [0.839, 5.723, 22.171], [2.089, 2.223, 23.757], [6.043, 7.48, 24.125], [5.885, 9.285, 19.926], [4.714, 2.277, 18.55], [7.339, 9.226, 23.75], [3.559, 9.222, 22.364], [9.925, 0.477, 22.65], [7.34, 2.225, 23.754], [4.904, 9.495, 15.059], [7.34, 5.726, 23.756], [2.088, 5.721, 23.759], [9.924, 7.476, 22.65], [3.233, 7.473, 24.182], [0.776, 6.137, 16.55], [3.237, 3.972, 24.183], [-0.458, 0.596, 20.516], [4.674, 7.474, 22.654], [7.621, 7.819, 16.746], [3.562, 5.724, 22.371], [8.94, 0.38, 18.806], [0.791, 7.473, 24.126], [9.928, 3.977, 22.654], [2.134, 3.962, 20.23], [1.068, 9.159, 20.127], [8.484, 0.474, 24.175], [8.811, 9.227, 22.358], [7.765, 8.987, 19.328], [3.232, 0.468, 24.177], [0.842, 2.233, 22.17], [5.284, 7.443, 20.508], [-0.376, 4.116, 20.332], [9.697, 2.311, 18.492], [3.75, 7.149, 17.846], [4.678, 3.976, 22.658], [6.919, 3.688, 17.428], [0.864, 2.305, 19.852], [1.306, -0.019, 16.871], [3.564, 2.226, 22.37], [0.838, 9.224, 22.168], [8.487, 3.974, 24.177], [4.673, 0.474, 22.652], [7.745, 6.084, 19.08], [8.835, 7.614, 18.256], [0.795, 3.976, 24.132], [-0.22, 7.973, 16.697], [8.812, 5.726, 22.367], [6.249, 3.46, 14.875], [10.155, 4.63, 13.445], [0.894, 4.481, 15.582], [2.435, 7.38, 16.325], [7.01, 5.786, 15.686], [7.078, 0.85, 19.163], [1.206, 2.301, 15.457], [7.997, 0.464, 13.624], [0.168, 9.549, 14.804], [3.865, 10.391, 14.027], [6.282, 7.518, 14.085], [3.852, 7.034, 14.431], [9.779, 2.408, 14.116], [7.299, 9.696, 15.315], [4.562, 9.021, 18.375], [3.108, 1.013, 15.109], [4.034, 3.554, 16.547], [5.691, 2.85, 16.386], [4.958, 6.711, 16.361], [2.819, 9.146, 13.527], [4.315, 3.071, 11.943], [1.964, 2.53, 18.091], [3.353, 0.495, 17.82]]}, "notes_on_the_results": {"known_limit": "Where our DFT code holds a lanthanide's 4f shell in the core, it uses pslibrary's PAW files with an added f projector. That projector was set by agreement with VASP, so a repeat in VASP isn't wholly independent. "}, "run_times": ["melt and quench of 2 cells with the learned potential PET-MAD, 64 runs (167 atoms): 3,159 to 6,174 s each on 4 vCPUs (AMD EPYC).", "r²SCAN relaxation in our DFT code, 128 runs (167 atoms): 173 to 892 s each on 16 vCPUs (AMD EPYC, Intel Xeon).", "HSE06 single point in our DFT code, 4 runs (167 atoms): 528 to 905 s each on 16 vCPUs (AMD EPYC)."]}